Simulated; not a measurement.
{"formula": "GaPSe2S2", "space_group": "P1", "property": "spin–orbit splittings at the band edges", "method": {"name": "r²SCAN with spin–orbit coupling", "program": "dft", "known_error": "In our tests on 11 semiconductors with no atom heavier than tellurium, r²SCAN's split-off energies were typically 5% under the measured ones (in Carrier and Wei, arXiv:cond-mat/0403409), while its gaps are usually too narrow, and its spin splittings have had only one test against measurement (Sakano et al., arXiv:1205.3005)."}, "notes": ["The bands, and so the gap, were made self-consistent with spin–orbit coupling, with no atom moved.", "Coordinates of k are in the reciprocal axes of the conventional cell.", "The remaining notes are on the crystal's structure and ground state.", "The gap in r²SCAN+rVV10 is typically 20 to 30% too narrow, by our tests."], "structure": {"cell": {"a": 5.628, "b": 5.631, "c": 5.941, "alpha": 117, "beta": 117.19, "gamma": 90.33}, "sites": [["Ga", "1a", 0, 0, 0], ["P", "1a", 0.2349, 0.7563, 0.4998], ["Se", "1a", 0.3641, 0.4119, 0.2489], ["Se", "1a", 0.5903, 0.123, 0.7521], ["S", "1a", 0.1395, 0.6455, 0.7394], ["S", "1a", 0.897, 0.8554, 0.2585]], "relaxed_in": "r²SCAN+rVV10", "starting_structure": "a calculated one from the Open Quantum Materials Database"}, "values": {"r²SCAN_gap_without_the_coupling_eV": 2.08, "r²SCAN_gap_with_the_coupling_eV": 2.08, "valence_top_at": "near k = (0.48, −0.51, 0.01)", "conduction_bottom_at": "zone-boundary point k = (0, 0, 0.5)", "valence_spin_splitting_meV": 5, "valence_spin_splitting_coefficient_α_eV_Å": 0.13, "conduction_spin_splitting_meV": 0, "conduction_spin_splitting_coefficient_α_eV_Å": 0.05}, "ground_state": {"method": "r²SCAN+rVV10", "program": "dft", "energy_above_hull_meV_per_atom": 2, "magnetic_order": "none"}, "notes_on_the_results": {"notes": ["Without the coupling, neither edge is a threefold level that lies clear of the other bands, so no split-off energy is given.", "Spins at the valence edge: the band's two branches lie 5.0 meV apart. The edge lies 0.027 Å⁻¹ from the zone-boundary point k = (0.5, −0.5, 0), where time reversal makes them meet, and under 1 meV higher than the band there. Near that point they part by 2αk, with a linear coefficient α of 0.13 eV Å roughly along [1 0 3], 0.09 roughly along [3 1 1], and next to nothing at right angles to both. The spins mix Rashba's pattern with a radial one. Their component along any one axis makes up at most 65% of their squared length, with each direction of k weighted by its splitting squared. Rashba's pattern makes up 32% of the spins' squared length, with the same weights.", "Spins at the conduction edge: the band's two branches lie within 1 meV of each other. Near the zone-boundary point k = (0, 0, 0.5) they part by 2αk, with a linear coefficient α of 0.05 eV Å roughly along [3 3 2] and under 0.05 across it. The spins mix Rashba's pattern with a radial one. Their component along any one axis makes up at most 69% of their squared length, with each direction of k weighted by its splitting squared. Rashba's pattern makes up 47% of the spins' squared length, with the same weights."]}, "run_times": {"this_property": ["r²SCAN single point, 2 runs (6 atoms): 11 s (4×4×4 k-mesh) and 26 s (294 k-points) on 4 vCPUs (AMD EPYC).", "r²SCAN single point with band energies (6 atoms, 4×4×4 k-mesh, bands at 251 k-points): 10 s on 16 vCPUs (AMD EPYC).", "r²SCAN single point with band energies, 2 runs (6 atoms, 4×4×4 k-mesh): 11 s (bands at 30 k-points) and 15 s (bands at 73 k-points) on 4 vCPUs (AMD EPYC).", "r²SCAN+SOC single point with band energies (6 atoms, 4×4×4 k-mesh, with a search for the band edges over many further k-points): 33 s on 16 vCPUs (AMD EPYC).", "Together these used 16 vCPU-minutes."]}}